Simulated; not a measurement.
{"step": "Ti(N(CH3)2)Cl* → Ti(N(CH3)2)* + Cl*", "face": "Ti₅Si₃(0001)", "about": "Part of a network of reactions for the thermal atomic layer deposition of Ti5Si3 on itself. The slab was cut from the crystal at rev-vdW-DF2's lattice (a = 7.444, c = 5.105 Å), and is 7.7 Å thick, with its lowest 53% of atoms held and Si and Ti outermost. In rev-vdW-DF2 it had the lowest surface energy of 13 endings of 3 low-index faces that aren't polar, each in its smallest cell, at chemical potentials midway between those of the film's equilibria with its two neighbouring solids. It's a magnet in rev-vdW-DF2, with up to 0.3 μB on an atom, and the learned potentials that proposed its structures take no spin. In rev-vdW-DF2's tests of this slab with Cl, CO and an adatom, a finer k-mesh than the energies' moved an energy of adsorption by up to 0.005 eV (0.2%), and more held layers by 0.08 eV (3.8%), where the percentages are of those energies' mean size. The moments lie in the slab's held underside, and the calculated crystal has none. They vary by a few μB a cell with the method and the k-mesh, at little cost in energy. r²SCAN+rVV10 would make the clean slab a stronger magnet, and 10 meV an atom lower than without spin, but that state isn't used.", "method": "Plane-wave PAW DFT in our DFT code. rev-vdW-DF2 made the structures and vibrations, from starts that learned potentials proposed, and r²SCAN+rVV10, optB88-vdW and RPBE are single points on those structures. optB88-vdW is close kin to rev-vdW-DF2, so their agreement shows little, and RPBE has no dispersion, so it binds large fragments too weakly. A star marks what is adsorbed. Each fragment is alone in its cell on a clean face, where a film that grows is crowded and rough. Energies are electronic, with no zero-point energy unless they say so. The slab is Ti54Si36, with its lowest 48 atoms held, in a cell of 1.44 nm² by 25 Å, with a dipole correction. Its k-mesh is 2×2 shifted for structures and 3×3 shifted for energies, which are extrapolated from a Gaussian smearing of 0.2 eV. Each energy had a search for lower electronic states. rev-vdW-DF2's also tested for a magnet, and the other methods have spin only where it found one. Wavenumbers are with the slab held still, so by the reduced mass the stretch of a bond to one of its atoms is too low, by up to about half where that atom is much the lighter. Reactants and products are each at their lowest found, and apart, from runs that aren't among those timed here. Atoms count as bonded within 1.22 times the sum of their covalent radii plus 0.1 Å, and hollows of different stacking aren't told apart.", "search": "The learned potential PET-MAD began 18 scans and 40 guesses with the bonds half made, and refined the lowest, which it also tried at 24 other places. Another learned potential climbed from 32 copies of the lowest tops. DFT tried 3 of the lowest paths, and a lower one may exist. Moves between sites and conformers are taken to be faster than the step. One calculator jumped between all these structures, which is the likely cause of any warning on its trajectory's energy.", "known_errors": ["Against 15 barriers of small molecules on Ru, Rh, Ir and NiAl, derived from measurements (three are those of functionals that match molecular beams, one of them RPBE), the mean absolute error was 0.41 eV (46% of the mean size) in rev-vdW-DF2, 0.50 (55%) in r²SCAN+rVV10, 0.35 (39%) in optB88-vdW and 0.16 (18%) in RPBE. On average rev-vdW-DF2 put the 7 from the gas 0.56 eV (77%) too low, the 5 splittings on the surface 0.29 eV (31%) too low and the 3 recombinations 0.28 eV (22%) too high. In rev-vdW-DF2, 29 differences between them of over 0.2 eV (0.87 on average) were 58% off, and 86% had the right sign. So rev-vdW-DF2 missed our pass mark (0.2 eV and 25%, with differences under 50% off and 85% right in sign). RPBE met it. Trends between faces are barely tested. No measured case had a halogen, a precursor or a large ligand, or was on Mo or a silicide.", "In all 26 whole reactions that were checked against tabulated enthalpies (of metal halides, carbonyls and RuO₄), all four methods put the way from the gaseous precursor to the film too far uphill, by a mean 1.6 to 1.9 eV a molecule (47% to 57% of the mean size). Their spread doesn't show this error, and how it's shared among the steps is unknown.", "A random 162 steps were searched again on PET-MAD alone, about three times as hard and from another seed. In rev-vdW-DF2 its top was over 0.1 eV lower (about 14% of a typical barrier) in 24, and that much higher in 11. Only 10 of the lower ones were converged saddles that lead to the products, and those were at most 0.5 eV lower.", "As a test of the program alone, VASP made r²SCAN+rVV10 single points on the same structures for 1099 steps of smaller fragments without spin. Its barriers differed from our DFT code's by a mean 0.004 eV (0.6% of their mean size), and by at most 0.03."], "outcome": "The top is a saddle that was converged on DFT's forces, with a negative curvature along its mode. DFT relaxations from its two sides gave the structures before and after it. Those could stop at 0.05 eV/Å, so either may be a shelf and no true minimum.", "top_above_the_reactants_eV": {"rev-vdW-DF2": 0.41, "r²SCAN+rVV10": 0.45, "optB88-vdW": 0.41, "RPBE": 0.46, "range": "0.05 eV, 12% of their mean size (0.04 eV without RPBE)"}, "reaction_energy_eV": {"rev-vdW-DF2": -0.39, "r²SCAN+rVV10": -0.36, "optB88-vdW": -0.31, "RPBE": -0.14, "range": "0.25 eV, 83% of their mean size (0.08 eV without RPBE)", "signs": "agree"}, "rates": {"about": "By transition-state theory, at kT/h over the highest in free energy of the top and the two sides, with no tunnelling, diffusion or count of equivalent paths. Where two fragments meet, a constant is per site, and is to be multiplied by both coverages. The adsorbate's atoms vibrate harmonically on a rigid slab, with imaginary modes and those under 50 cm⁻¹ raised to that, which understates the entropy of what is loosely bound.", "°C": [200, 300, 400], "forward": {"rev-vdW-DF2_zero_point_change_to_the_top_eV": -0.01, "rev-vdW-DF2_prefactor_over_the_top_at_300_°C_per_s": "3.3e+12", "log10_rate_constant_per_s": {"rev-vdW-DF2": [8.3, 9.0, 9.5], "r²SCAN+rVV10": [7.8, 8.7, 9.2], "optB88-vdW": [8.3, 9.1, 9.6], "RPBE": [7.7, 8.5, 9.1], "range": [0.6, 0.6, 0.5], "range_without_RPBE": [0.5, 0.4, 0.4]}}, "backward": {"rev-vdW-DF2_zero_point_change_to_the_top_eV": 0.02, "rev-vdW-DF2_prefactor_over_the_top_at_300_°C_per_s": "1.4e+13", "log10_rate_constant_per_s": {"rev-vdW-DF2": [4.4, 6.0, 7.1], "r²SCAN+rVV10": [4.3, 5.9, 7.0], "optB88-vdW": [5.3, 6.7, 7.7], "RPBE": [6.5, 7.7, 8.5], "range": [2.2, 1.8, 1.5], "range_without_RPBE": [1.0, 0.8, 0.7]}}}, "in_rev-vdW-DF2": {"apart": {"Ti(N(CH3)2)Cl*": "Ti to 3 Si and 4 Ti; N to 1 Ti; Cl to 1 Ti", "Ti(N(CH3)2)*": "Ti to 3 Si and 4 Ti; N to 1 Ti; C to 1 Ti; H to 1 Ti", "Cl*": "Cl to 3 Ti"}, "along_the_path": {"before": {"eV_against_the_top_on_the_structures_mesh": -0.41, "parting_Ti1–Cl11_Å": 2.41, "bonded": "Ti to 3 Si and 4 Ti; N to 1 Ti; Cl to 1 Ti"}, "top": {"eV_against_the_top_on_the_structures_mesh": 0.0, "parting_Ti1–Cl11_Å": 2.9, "bonded": "Ti to 3 Si and 3 Ti; N to 1 Ti; Cl to 1 Ti"}, "after": {"eV_against_the_top_on_the_structures_mesh": -0.78, "parting_Ti1–Cl11_Å": 4.33, "bonded": "Ti to 3 Si and 4 Ti; N to 1 Ti; Cl to 3 Ti"}}, "at_the_top": {"bonds_to_the_slab_Å": {"Ti1–Ti(s)": [2.57, 2.88, 3.09], "Ti1–Si(s)": [2.61, 2.71, 2.73], "N6–Ti(s)": [2.12], "Cl11–Ti(s)": [2.46]}, "own_bonds_Å": {"Ti1–C2": 2.57, "Ti1–N6": 2.12, "C2–N6": 1.46, "N6–C7": 1.48, "Ti1–Cl11": 2.9}, "bader_charge_e": -0.12, "bader_charges_e": {"Ti1": 1.18, "C2": 0.29, "N6": -1.17, "C7": 0.3, "Cl11": -0.72}, "work_function_eV": {"clean": 4.54, "with_it": 4.0}, "d_band_centre_of_the_bonded_atoms_when_clean_eV": 1.04, "moment_of_the_cell_μB": {"clean": 2.07, "with_it": 0.09}, "largest_move_of_a_slab_atom_Å": 0.4, "wavenumbers_cm-1": "90i 83 93 106 128 147 180 194 211 222 243 263 283 351 497 877 1021 1069 1101 1106 1180 1354 1392 1416 1429 1439 1493 2589 2889 2920 2946 2976 3016", "structure_Å": "Ti1 0.00 0.00 1.27; C2 -1.81 -0.39 3.05; H3 -1.02 -1.16 2.80; H4 -2.74 -0.98 3.04; H5 -1.59 -0.05 4.08; N6 -1.80 0.73 2.11; C7 -1.93 2.02 2.83; H8 -1.16 2.12 3.61; H9 -1.81 2.85 2.12; H10 -2.92 2.11 3.30; Cl11 1.43 2.41 2.00; Ti(s) 0.13 -0.31 -1.28; Ti(s) 2.22 1.59 -0.18; Ti(s) -2.55 0.68 0.13; Si(s) 2.21 -1.08 0.13; Si(s) -1.69 -1.71 -0.03; Si(s) -0.37 1.98 -0.39"}}, "doubts": ["Some of these results are doubtful; see the notes after them."], "notes_on_the_results": {"doubts": ["Ti(N(CH3)2)Cl* has no spin in r²SCAN+rVV10, which would make the slab a stronger magnet. Its energy includes rev-vdW-DF2's change with spin less the clean slab's, of -0.04 eV.", "Ti(N(CH3)2)Cl* had the program's warning on its electronic state: unconfirmed state.", "Ti(N(CH3)2)* has no spin in r²SCAN+rVV10, which would make the slab a stronger magnet. Its energy includes rev-vdW-DF2's change with spin less the clean slab's, of -0.03 eV.", "Ti(N(CH3)2)* had the program's warning on its electronic state: unconfirmed state.", "Cl* has no spin in r²SCAN+rVV10, which would make the slab a stronger magnet. Its energy includes rev-vdW-DF2's change with spin less the clean slab's, of -0.03 eV.", "Cl* had the program's warning on its electronic state: unconfirmed state.", "The top has no spin in r²SCAN+rVV10, which would make the slab a stronger magnet. Its energy includes rev-vdW-DF2's change with spin less the clean slab's, of -0.06 eV."]}, "run_times": ["a search for a fragment's poses with the learned potential PET-MAD (101 atoms): 1,514 s on 16 vCPUs (Intel Xeon).", "a search for a step's saddles with the learned potential PET-MAD (101 atoms): 1,081 s on 16 vCPUs (Intel Xeon).", "rev-vdW-DF2 search for a saddle and its ends in our DFT code, with the learned potential PET-MAD choosing the steps (101 atoms): 2,679 s on 16 vCPUs (AMD EPYC).", "rev-vdW-DF2 relaxation of a slab in our DFT code (90 atoms): 360 s on 16 vCPUs (AMD EPYC).", "rev-vdW-DF2 single point on a slab in our DFT code, with a search for lower electronic states, 4 runs (90 to 101 atoms): 38 to 9,352 s each on 16 vCPUs (AMD EPYC, Intel Xeon).", "r²SCAN+rVV10 single point on a slab in our DFT code, with a search for lower electronic states, 2 runs (90 to 101 atoms): 334 to 399 s each on 16 vCPUs (Intel Xeon).", "optB88-vdW single point on a slab in our DFT code, with a search for lower electronic states (90 atoms): 889 s on 16 vCPUs (AMD EPYC).", "RPBE single point on a slab in our DFT code, with a search for lower electronic states (90 atoms): 1,175 s on 16 vCPUs (AMD EPYC).", "searches for saddles and their ends with a learned potential, and not DFT (101 atoms): 19 s on one shared H100.", "rev-vdW-DF2 single point on a slab in our DFT code, with a search for lower electronic states (101 atoms): 847 s on 32 vCPUs (AMD EPYC).", "optB88-vdW single point on a slab in our DFT code, with a search for lower electronic states (101 atoms): 494 s on 32 vCPUs (AMD EPYC).", "RPBE single point on a slab in our DFT code, with a search for lower electronic states (101 atoms): 410 s on 32 vCPUs (Intel Xeon).", "rev-vdW-DF2 force constants of an adsorbate by finite differences in our DFT code, 2 runs (101 atoms): 1,336 to 1,658 s each on 16 vCPUs (AMD EPYC)."]}